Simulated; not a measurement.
{"formula": "Ag3OsI2F6", "space_group": "C2/m", "property": "magnetic ordering temperature, exchange couplings and magnons", "method": {"name": "r²SCAN fit to collinear orders' energies, with a classical Monte Carlo", "program": "The DFT code and UppASD 6.0.2", "known_error": "On insulators in our tests, it came within a quarter of the measured ordering temperature for 8 of 17, and was mostly too high."}, "notes": ["The couplings are from the energies of collinear orders, with the relaxed crystal held. 10 runs were made, in cells of up to 24 atoms. The k-meshes have 18 to 27 points.", "They are fitted to E = −Σ J e·e over pairs of unit vectors, so a positive J favours parallel spins. There are 5 couplings, out to 9.1 Å, which take in those of longer bonds. They have as many terms as there are energies, so nothing tests the fit.", "The magnons are from linear spin-wave theory without anisotropy.", "The Curie–Weiss temperature is much rougher than an ordering temperature, and can have the wrong sign where couplings compete.", "A coupling's neighbours are the number of such pairs that an atom of its first site has, on average.", "With the same couplings, quantum spins S would have mean-field and Curie–Weiss temperatures (S + 1)/S times as large as these classical ones.", "The values leave out spin–orbit coupling.", "The remaining notes are on the crystal's structure and ground state.", "With spin–orbit coupling a gap in r²SCAN is usually too narrow, so it needn't be nearer the real one than the gap without.", "The magnetic orders were compared without spin–orbit coupling, which is strong on Os, and can change which is lowest.", "r²SCAN can choose the wrong magnetic order, or give one to a crystal that really has none."], "caution": "The crystal's structure or ground state is in some doubt; see the notes after the results.", "values": {"neel_temperature_K": 3.4, "mean_field_temperature_K": 5.2, "curie_weiss_temperature_K": -6.2, "model_keeps_the_order": true, "magnon_bandwidth_meV": 0.98, "fastest_magnon_speed_km_per_s": 0.66, "slowest_magnon_speed_km_per_s": 0.33, "mean_spins_with_what_they_induce_μB": {"Os": 3.0}, "chief_couplings": [{"pair": "Os–Os", "distance_Å": 4.84, "neighbours": 2, "spins": "opposed", "J_meV": -0.4}, {"pair": "Os–Os", "distance_Å": 7.34, "neighbours": 2, "spins": "parallel", "J_meV": -0.01}, {"pair": "Os–Os", "distance_Å": 7.91, "neighbours": 4, "spins": "opposed", "J_meV": -0.16}, {"pair": "Os–Os", "distance_Å": 8.79, "neighbours": 4, "spins": "opposed", "J_meV": 0.0}, {"pair": "Os–Os", "distance_Å": 9.13, "neighbours": 4, "spins": "parallel", "J_meV": -0.02}]}, "structure": {"cell": {"a": 14.021, "b": 7.342, "c": 4.836, "beta": 92.29}, "sites": [["Ag", "2a", 0, 0, 0], ["Ag", "4f", 0.25, 0.25, 0.5], ["Os", "2d", 0, 0.5, 0.5], ["I", "4i", 0.1899, 0, 0.12], ["F", "4i", 0.3888, 0, 0.7091], ["F", "8j", 0.0571, 0.3152, 0.7239]], "relaxed_in": "r²SCAN", "starting_structure": "a calculated one from the Alexandria database"}, "ground_state": {"method": "r²SCAN", "program": "dft", "energy_above_hull_meV_per_atom": 0, "magnetic_order": "antiferromagnetic"}, "notes_on_the_results": {"notes": ["All of one atom's couplings add up to: Os +1.35 meV. In such a sum each counts as positive where it favours this order. In the model, parallel spins lie 1.5 meV per spin above this order, with the structure held.", "In the model this order is stable against every small turn, so no spiral, canting or other order lies lower.", "The remaining notes are on the crystal's structure and ground state.", "The ground state's band edges weren't searched for again with spin–orbit coupling, so its gap with that may be too wide.", "Without a U, the gap in r²SCAN of a compound with moments on an open d shell can be several times too narrow."]}, "run_times": {"this_property": ["r²SCAN single point, 8 runs (24 atoms, spin-polarised): from 10 s to 30 s (both of those: 3×3×3 k-mesh) on 16 vCPUs (Intel Xeon), summing to 2.5 min.", "r²SCAN single point, 2 runs (24 atoms, 18 k-points, spin-polarised): 28 to 46 s each on 4 vCPUs (Intel Xeon).", "UppASD, classical Heisenberg Monte Carlo temperature scan with the model's ground state and spin waves (2 spins and 16 couplings per cell, supercells of some thousands of spins): 16 s on 16 vCPUs (Intel Xeon).", "Together these used 49 vCPU-minutes."]}}